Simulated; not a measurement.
{"formula": "C33H34BLiN2O6", "space_group": "P1", "property": "effective masses", "method": {"name": "r²SCAN+rVV10 without spin–orbit coupling or phonons, as the bare bands' conductivity masses, averaged over each edge's carriers at 300 K", "program": "The DFT code and BoltzTraP2 26.3.1"}, "notes": ["A carrier's mass is the harmonic mean over directions.", "The distance to the next band is the least at one k-point, among the states within 0.1 eV of the edge.", "A density-of-states mass gives the effective density of states at 300 K, and can lie under the conductivity mass where a band isn't parabolic.", "Values are capped at 50 mₑ. A heavier mass is only rough, and the interpolation's noise can make it far too light.", "Coordinates of k are in the reciprocal axes of the conventional cell.", "The remaining notes are on the crystal's structure and ground state.", "The gap in r²SCAN+rVV10 is typically 20 to 30% too narrow, by our tests."], "caution": "Some of these results are doubtful; see the notes after them.", "structure": {"cell": {"a": 6.158, "b": 11.182, "c": 11.245, "alpha": 112.15, "beta": 98.56, "gamma": 94.01}, "sites": [["Li", "1a", 0.0008, 0.0046, -0.0051], ["B", "1a", 0.3647, 0.9485, 0.1723], ["C", "1a", 0.0266, 0.0107, 0.5839], ["C", "1a", 0.0194, 0.4308, 0.1713], ["C", "1a", 0.0167, 0.462, 0.7269], ["C", "1a", 0.0407, 0.7928, 0.0859], ["C", "1a", 0.0342, 0.679, 0.9592], ["C", "1a", 0.1112, 0.8578, 0.337], ["C", "1a", 0.1834, 0.7801, 0.2074], ["C", "1a", 0.1962, 0.6421, 0.1983], ["C", "1a", 0.2304, 0.9651, 0.5718], ["C", "1a", 0.2255, 0.3917, 0.1953], ["C", "1a", 0.2106, 0.5498, 0.785], ["C", "1a", 0.2198, 0.6581, 0.9002], ["C", "1a", 0.2715, 0.8898, 0.4499], ["C", "1a", 0.2995, 0.1624, 0.3871], ["C", "1a", 0.3683, 0.3041, 0.8733], ["C", "1a", 0.3858, 0.1046, 0.9117], ["C", "1a", 0.4019, 0.6019, 0.2205], ["C", "1a", 0.4163, 0.4779, 0.2199], ["C", "1a", 0.391, 0.2886, 0.4729], ["C", "1a", 0.4064, 0.0941, 0.2863], ["C", "1a", 0.5918, 0.7043, 0.5969], ["C", "1a", 0.5993, 0.1579, 0.2739], ["C", "1a", 0.5886, 0.348, 0.4606], ["C", "1a", 0.6757, 0.0749, 0.1555], ["C", "1a", 0.6934, 0.1869, 0.839], ["C", "1a", 0.696, 0.2828, 0.3596], ["C", "1a", 0.8644, 0.9773, 0.4725], ["C", "1a", 0.8306, 0.4837, 0.7844], ["C", "1a", 0.8397, 0.5917, 0.8996], ["C", "1a", 0.9054, 0.9, 0.3495], ["C", "1a", 0.9301, 0.8189, 0.7448], ["C", "1a", 0.9581, 0.6615, 0.53], ["C", "1a", 1.0048, 0.5555, 0.1743], ["O", "1a", 0.1462, 0.91, 0.086], ["O", "1a", 0.2008, 0.1041, 0.9418], ["O", "1a", 0.3956, 0.8395, 0.211], ["O", "1a", 0.5513, 0.9601, 0.0984], ["O", "1a", 0.8274, 0.8822, 0.8288], ["O", "1a", 0.8293, 0.108, 0.1112], ["N", "1a", 0.4814, 0.1971, 0.8805], ["N", "1a", 0.8324, 0.7286, 0.6285], ["H", "1a", 0.0083, 0.3775, 0.6368], ["H", "1a", 0.1123, 0.8329, 0.7601], ["H", "1a", 0.1341, 0.6943, 0.5695], ["H", "1a", 0.1457, 0.1194, 0.3994], ["H", "1a", 0.2354, 0.2948, 0.1937], ["H", "1a", 0.2179, 0.3046, 0.9132], ["H", "1a", 0.3584, 0.9893, 0.6579], ["H", "1a", 0.3267, 0.2932, 0.7713], ["H", "1a", 0.307, 0.3423, 0.5508], ["H", "1a", 0.3567, 0.5337, 0.7407], ["H", "1a", 0.3699, 0.7278, 0.9443], ["H", "1a", 0.4311, 0.8563, 0.44], ["H", "1a", 0.4882, 0.0271, 0.9084], ["H", "1a", 0.4756, 0.3966, 0.9297], ["H", "1a", 0.5274, 0.6479, 0.6482], ["H", "1a", 0.5499, 0.6696, 0.2396], ["H", "1a", 0.5381, 0.6508, 0.4918], ["H", "1a", 0.5777, 0.4488, 0.2391], ["H", "1a", 0.5255, 0.7968, 0.6279], ["H", "1a", 0.6564, 0.4455, 0.5301], ["H", "1a", 0.6738, 0.181, 0.7383], ["H", "1a", 0.7055, 0.0131, 0.4791], ["H", "1a", 0.8128, 0.2724, 0.9021], ["H", "1a", 0.6785, 0.4162, 0.7389], ["H", "1a", 0.6939, 0.6092, 0.9443], ["H", "1a", 0.7565, 0.0999, 0.8437], ["H", "1a", 0.774, 0.8759, 0.2655], ["H", "1a", 0.8489, 0.3266, 0.3466], ["H", "1a", 0.843, 0.5853, 0.1572], ["H", "1a", 0.8706, 0.3625, 0.1497], ["H", "1a", 0.9275, 0.5562, 0.5016], ["H", "1a", 0.8699, 0.805, 0.0988], ["H", "1a", 0.9143, 0.6837, 0.4435], ["H", "1a", 0.996, 0.0707, 0.6795]], "relaxed_in": "r²SCAN+rVV10", "starting_structure": "a measured one from the Crystallography Open Database"}, "values": {"electron_mass_mₑ": 29, "electron_masses_by_direction_mₑ": {"at 13° from b": 20, "at 9° from a": 20, "normal to the ab plane": "over 50"}, "electron_density_of_states_mass_mₑ": 10, "effective_density_of_conduction_states_at_300_K_per_cm3": 7.9e+20, "conduction_bottom_at": "zone-boundary point k = (0, 0.5, 0)", "distance_to_the_next_conduction_band_eV": 0.46, "hole_mass_mₑ": 13, "hole_masses_by_direction_mₑ": {"at 10° from [111]": 6.7, "at 14° from [1−10]": 18, "at 8° from [10−1]": 30}, "hole_density_of_states_mass_mₑ": 8.0, "effective_density_of_valence_states_at_300_K_per_cm3": 5.6e+20, "valence_top_at": "zone-boundary point k = (0.5, 0.5, −0.5)", "distance_to_the_next_valence_band_eV": 0.04}, "ground_state": {"method": "r²SCAN+rVV10", "program": "dft", "energy_above_hull_meV_per_atom": 174, "magnetic_order": "none"}, "notes_on_the_results": {"notes": ["Electrons, whose edge lies at the zone-boundary point k = (0, 0.5, 0): 19.6 mₑ at 13° from b, 20.1 at 9° from a and 260 normal to the ab plane, with a harmonic mean of 28.7. Their density-of-states mass, with all bands and valleys, is 9.99 mₑ. At the edge's own wavevector, the next band lies 0.53 eV higher. Among the states within 0.1 eV of the edge, that vertical distance falls to about 0.46 eV.", "HSE06 puts the valence top at zone-boundary point k = (0, 0.5, 0), so the holes' masses may differ from these."], "on_the_method": {"known_error": "We have no test on bands as narrow as its electrons' and holes', whose masses depend strongly on the functional, and whose real carriers often hop as small polarons."}}, "run_times": {"this_property": ["r²SCAN+rVV10 single point with band energies, 4 runs (77 atoms, 16 k-points): from 42 s (bands at 50 k-points) to 2.6 min (bands at 320 k-points) on 16 vCPUs (AMD EPYC), summing to 7.4 min.", "BoltzTraP2, band interpolation and Boltzmann transport (77 atoms, 6 bands, 227 irreducible k-points): 3 s on 4 vCPUs (AMD EPYC).", "Together these used 2.0 vCPU-hours."]}}